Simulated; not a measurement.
{"formula": "IrPt3Si4", "space_group": "Pm", "property": "surface energy and work function", "of": {"face": "(0 1 1)", "terminations": ["2 Si, with 2 Pt at 0.85 Å beneath it as cut", "2 Si, with IrPt at 0.86 Å beneath it as cut"]}, "method": {"name": "r²SCAN on a slab", "program": "dft", "known_error": "In our r²SCAN tests, work functions were 0.2 eV too low on average and up to 0.7 (37 faces of 16 crystals), and five elements' mean surface energies within 21% of measurement; compounds' are untested."}, "notes": ["The surface stress is rough: in our test on one face of a metal, it went from 0.8 to 1.9 N/m with the mesh and the thickness.", "The cut breaks 15.6 Pt–Si (2.44 to 2.67 Å), 5.2 Ir–Si (2.40 to 2.58 Å), 2.6 Ir–Pt (2.95 Å) and 2.6 Pt–Pt (2.95 Å) bonds per nm², for the two new faces together.", "The slab's two sides differ, so its energy and stress are their means, and any pair of numbers is in the order of the terminations.", "The slab is bare and stoichiometric. A learned potential (PET-OMat) chose its cut and starting positions, from which r²SCAN relaxed it, with its middle held. A reconstruction may have been missed, and no other thickness was tried.", "The values leave out spin–orbit coupling."], "values": {"mean_surface_energy_J_per_m2": 1.47, "work_function_eV": [4.93, 4.92], "mean_tensile_surface_stress_averaged_over_directions_N_per_m": 0.4, "outer_atoms_move_out_from_slab_middle_A": [{"Si": -0.17}, {"Si": -0.18}]}, "structure": {"cell": {"a": 5.508, "b": 3.592, "c": 5.987, "beta": 90.37}, "sites": [["Ir", "1a", 0, 0, 0], ["Pt", "1a", 0.4996, 0, 0.1073], ["Pt", "1b", 0.4899, 0.5, 0.4989], ["Pt", "1b", 0.9918, 0.5, 0.6089], ["Si", "1a", 0.3135, 0, 0.7239], ["Si", "1a", 0.8245, 0, 0.3797], ["Si", "1b", 0.1668, 0.5, 0.2174], ["Si", "1b", 0.6853, 0.5, 0.8905]], "relaxed_in": "r²SCAN", "starting_structure": "a guess, made by putting other elements into another crystal's structure, and relaxing or resizing it with learned potentials", "slab": {"atoms": 32, "thickness_A": 12.3, "surface_cell": {"a": 5.51, "b": 6.98, "gamma": 90.3}}}, "ground_state": {"method": "r²SCAN", "program": "dft", "energy_above_hull_meV_per_atom": 0, "magnetic_order": "none"}, "run_times": {"this_property": ["The learned potential PET-OMat, first guess at the structure, which DFT may not use (8 atoms): 11 s on 4 vCPUs (AMD EPYC).", "The learned potential PET-OMat, screening and relaxations of candidate slabs, 3 runs (at most 112 atoms): from 37 s (1 face) to 3.0 min (14 faces) on 16 vCPUs, summing to 4.7 min.", "r²SCAN relaxation in a fixed cell, 5 runs (cell with vacuum): from 56 s (24 atoms, 77 k-points, 6 steps) to 3.5 min (48 atoms, 42 k-points, 8 steps) on 16 vCPUs (Intel Xeon), summing to 8.9 min.", "r²SCAN single point, 9 runs: from 26 s (8 atoms, 1,920 k-points) to 1.9 min (48 atoms, 80 k-points, cell with vacuum) on 16 vCPUs, summing to 9.2 min.", "Together these used 6.1 vCPU-hours.", "These runs were for 5 cuts of its faces together."]}}